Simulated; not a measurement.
{"formula": "FeGeS", "space_group": "P2_1/c", "property": "effective masses", "method": {"name": "r²SCAN without spin–orbit coupling or phonons, as the bare bands' conductivity masses, averaged over each edge's carriers at 300 K", "program": "The DFT code and BoltzTraP2 26.3.1", "known_error": "We have no test on the edges of a gap that may lie between d levels, whose masses depend strongly on the functional."}, "notes": ["A carrier's mass is the harmonic mean over directions.", "The distance to the next band is the least at one k-point, among the states within 0.1 eV of the edge.", "Coordinates of k are in the reciprocal axes of the conventional cell."], "caution": "Some of these results are doubtful; see the notes after them.", "values": {"electron_mass_mₑ": 1.5, "electron_masses_by_direction_mₑ": {"at 6° from a": 1.2, "at 6° from the normal to the ab plane": 1.2, "along b": 3.3}, "electron_density_of_states_mass_mₑ": 2.7, "effective_density_of_conduction_states_at_300_K_per_cm3": 1.1e+20, "conduction_bottom_at": "near k = (0.52, 0.01, −0.27)", "distance_to_the_next_conduction_band_eV": 0.25, "hole_mass_mₑ": 3.0, "hole_masses_by_direction_mₑ": {"along b": 2.1, "at 10° from the normal to the ab plane": 2.6, "at 10° from a": 6.2}, "hole_density_of_states_mass_mₑ": 8.2, "effective_density_of_valence_states_at_300_K_per_cm3": 5.9e+20, "valence_top_at": "near k = (0.3, 0.38, −0.1)", "distance_to_the_next_valence_band_eV": 0.0}, "structure": {"cell": {"a": 5.644, "b": 5.826, "c": 5.816, "beta": 118.6}, "sites": [["Fe", "4e", 0.2299, 0.0118, 0.4905], ["Ge", "4e", 0.3398, 0.6491, 0.6786], ["S", "4e", 0.1583, 0.1249, 0.8181]], "relaxed_in": "r²SCAN", "starting_structure": "a calculated one from the Alexandria database"}, "ground_state": {"method": "r²SCAN", "program": "dft", "energy_above_hull_meV_per_atom": 185, "magnetic_order": "none"}, "notes_on_the_results": {"notes": ["HSE06 puts the valence top near k = (0.57, 0, −0.28), so the holes' masses may differ from these.", "The gap of these bands, 0.53 eV, is well under HSE06's with spin–orbit coupling, 1.45, but HSE06 can overstate the gaps of such compounds, so either may be the nearer.", "A check of the slopes at some points suggests that the interpolation makes the holes about 8% too heavy.", "The remaining notes are on the crystal's structure and ground state.", "At its size, the gap in r²SCAN is typically 20 to 40% too narrow, by our tests, and can be under half the real one."]}, "run_times": {"this_property": ["r²SCAN single point with band energies, 5 runs (12 atoms, 128 k-points): from 10 s (bands at 96 k-points) to 19 s (bands at 320 k-points) on 16 vCPUs (AMD EPYC), summing to 77 s.", "r²SCAN single point with band energies (12 atoms, 128 k-points, bands at 2 k-points): 13 s on 4 vCPUs (AMD EPYC).", "BoltzTraP2, band interpolation and Boltzmann transport (12 atoms, 7 bands, 597 irreducible k-points): 10 s on 4 vCPUs (AMD EPYC).", "Together these used 22 vCPU-minutes."]}}